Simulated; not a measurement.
{"formula": "YPtSn", "space_group": "P-62m", "property": "Raman spectrum", "method": {"name": "harmonic modes at Γ, from force constants by perturbation theory in r²SCAN", "program": "The DFT code, with our own scripts for the modes and their symmetries", "known_error": "In our tests on 8 metals, half of 23 measured Raman lines were met within 2.1%, but three were 13 to 15% off."}, "notes": ["The lines' areas aren't calculated.", "The k-points can move a metal's low modes far: in our tests a denser mesh raised one by half in one metal, and made a large imaginary one real in another.", "The values leave out spin–orbit coupling."], "caution": "Some of these results are doubtful; see the notes after them.", "structure": {"cell": {"a": 7.483, "c": 4.017}, "sites": [["Y", "3f", 0.4052, 0, 0], ["Pt", "1a", 0, 0, 0], ["Pt", "2d", "1/3", "2/3", 0.5], ["Sn", "3g", 0.7413, 0, 0.5]], "relaxed_in": "r²SCAN", "starting_structure": "a calculated one from the Open Quantum Materials Database"}, "values": {"lines_allowed_by_symmetry": 10, "strongest_line_cm-1": null, "strongest_line_percent_of_area": null, "strongest_line_efficiency_1e-9_per_cm_per_sr": null, "total_efficiency_1e-9_per_cm_per_sr": null, "lines": [{"frequency_cm-1": 86, "symmetry": "E′", "kinetic_energy_and_motion": "Pt 82%, Sn 16%"}, {"frequency_cm-1": 95, "symmetry": "E′", "kinetic_energy_and_motion": "Pt 94%"}, {"frequency_cm-1": 113, "symmetry": "A1′", "kinetic_energy_and_motion": "Y 63%, Sn 37%"}, {"frequency_cm-1": 120, "symmetry": "E″", "kinetic_energy_and_motion": "Y 65%, Sn 35%"}, {"frequency_cm-1": 121, "symmetry": "E′", "kinetic_energy_and_motion": "Y 76%, Pt 23%"}, {"frequency_cm-1": 133, "symmetry": "E′", "kinetic_energy_and_motion": "Sn 45%, Pt 31%, Y 24%"}, {"frequency_cm-1": 136, "symmetry": "E″", "kinetic_energy_and_motion": "Sn 65%, Y 35%"}, {"frequency_cm-1": 157, "symmetry": "E′", "kinetic_energy_and_motion": "Sn 79%, Pt 20%"}, {"frequency_cm-1": 174, "symmetry": "E′", "kinetic_energy_and_motion": "Y 73%, Sn 26%"}, {"frequency_cm-1": 186, "symmetry": "A1′", "kinetic_energy_and_motion": "Sn 63%, Y 37%"}], "optical_modes_by_where_symmetry_allows_them": {"Raman": "2A1′ + 2E″", "infrared": "3A2″", "Raman and infrared": "6E′", "neither Raman nor infrared": "A1″ + 2A2′"}}, "ground_state": {"method": "r²SCAN", "program": "dft", "energy_above_hull_meV_per_atom": 0, "magnetic_order": "none"}, "notes_on_the_results": {"notes": ["In r²SCAN the crystal has no gap, so any laser would be in resonance.", "A separate calculation of its harmonic spectrum, by frozen waves, found no imaginary mode at its own wavevectors."]}, "run_times": {"this_property": ["r²SCAN DFPT Γ-point phonons with their ground state (9 atoms, 588 k-points): 15 min on 16 vCPUs (AMD EPYC)."]}}